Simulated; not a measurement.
{"formula": "NaTa3N5", "space_group": "Cmcm", "property": "band gap", "method": {"name": "HSE06, without phonons or spin–orbit coupling, but for the values that name the coupling", "program": "dft", "known_error": "In our tests HSE06 closed several narrow gaps, of up to 0.3 eV, and an optical one of 0.75 eV. A zero can also be false where the real crystal has a lower symmetry."}, "notes": ["The calculation keeps the crystal's symmetry, so it could miss a gap that needs orbitals or charges to order, or atoms to pair."], "values": {"band_gap_eV": 0.0, "band_gap_with_spin_orbit_eV": 0.0}, "structure": {"cell": {"a": 4.003, "b": 10.2, "c": 10.366}, "sites": [["Na", "4c", 0, 0.0061, 0.25], ["Ta", "4c", 0, 0.2983, 0.25], ["Ta", "8f", 0, 0.3597, 0.547], ["N", "4c", 0, 0.7525, 0.25], ["N", "8f", 0, 0.1805, 0.0792], ["N", "8f", 0, 0.455, 0.1211]], "relaxed_in": "r²SCAN", "starting_structure": "a measured one from the Crystallography Open Database"}, "ground_state": {"method": "r²SCAN", "program": "dft", "energy_above_hull_meV_per_atom": 42, "band_gap_eV": 0.0, "band_gap_with_spin_orbit_eV": 0.0, "magnetic_order": "none"}, "notes_on_the_results": {"notes": ["When HSE06 is made self-consistent with spin–orbit coupling, there is still no gap."]}, "run_times": {"this_property": ["HSE06 single point with band energies (18 atoms, 96 k-points, bands at 7 k-points): 4.8 min on 16 vCPUs (AMD EPYC).", "HSE06 single point (18 atoms, 96 k-points): 51 s on 16 vCPUs (AMD EPYC).", "r²SCAN+SOC single point with band energies (18 atoms, 128 k-points, with a search for the band edges over many further k-points): 30 s on 16 vCPUs (AMD EPYC).", "HSE06+SOC single point with band energies (18 atoms, 96 k-points, bands at 1 k-point): 7.6 min on 32 vCPUs (AMD EPYC).", "Together these used 5.7 vCPU-hours."]}}